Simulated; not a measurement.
{"formula": "NaCl5", "space_group": "Cm", "property": "orbital make-up of the electronic states", "method": {"name": "r²SCAN+rVV10, with Löwdin's projections of the states", "program": "our DFT code", "known_error": "In our tests on 61 crystals, our DFT code and VASP agreed within 0.05 eV on a centre and 1 point on a share nine times in ten, but another choice of orbitals often changes a share by 10 to 60% of itself, and typically moves a centre by 0.1 eV, or by 0.3 for an early metal's d and 0.7 for a metal's p."}, "notes": ["Our DFT code projects the states on free atoms' orbitals, made orthogonal by Löwdin's method, and our own script averages over energy, so counts and shares are approximate.", "A shell's centre is the mean energy of the middle 80% of its filled states, over all its element's atoms, and its marks are the means around their 10% and 90% points. Its count includes its share of the bonds, so a formally empty shell has one too.", "Energies are from the valence-band top, and states are counted down to −17 eV. A shell may have gaps between its marks, so its centre is a mean and needn't be a level. Weight in a distant band can pull a mark far out, and the centre too.", "The shares of the highest filled and the lowest empty state are means over any states that are degenerate with them. Those within 0.3 eV can differ, since a flatter band nearby can outweigh that state.", "The rest of the states lies in shells that aren't named, such as most elements' outer s, or in no orbital, as between the atoms. Most metals' empty p shells aren't projected on, so their neighbours' counts and shares take in part of that weight.", "The remaining notes are on the crystal's structure and ground state.", "The gap of a halide in r²SCAN+rVV10 is typically 25 to 35% too narrow, by our tests."], "caution": "The crystal's structure or ground state is in some doubt; see the notes after the results.", "structure": {"cell": {"a": 9.076, "b": 3.9, "c": 9.032, "beta": 96.15}, "sites": [["Na", "2a", 0, 0, 0], ["Cl", "2a", 0.2967, 0, 1.0114], ["Cl", "2a", 0.408, 0, 0.6129], ["Cl", "2a", 0.5225, 0, 0.2366], ["Cl", "2a", 0.5875, 0, 0.7648], ["Cl", "2a", 0.7111, 0, 0.3857]], "relaxed_in": "r²SCAN+rVV10", "starting_structure": "a calculated one from the Alexandria database"}, "values": {"filled_shells": {"Cl 3p": {"electrons_per_atom": 5.1, "centre_eV": -2.31, "lower_mark_eV": -5.3, "upper_mark_eV": -0.5}}, "shares_within_0.3_eV_of_the_valence_band_top_percent": {"Cl 3p": 100}, "shares_within_0.3_eV_of_the_conduction_band_bottom_percent": {"Cl 3p": 90, "the rest": 10}, "shares_of_the_highest_filled_state_percent": {"Cl 3p": 100}, "shares_of_the_lowest_empty_state_percent": {"Cl 3p": 89, "the rest": 11}}, "ground_state": {"method": "r²SCAN+rVV10", "program": "our DFT code", "energy_above_hull_meV_per_atom": 76, "magnetic_order": "none"}, "notes_on_the_results": {"notes": ["The remaining notes are on the crystal's structure and ground state.", "The crystal's relaxation moved far from the starting structure."]}, "run_times": {"this_property": ["Our DFT code, r²SCAN+rVV10 single point with density of states (6 atoms, 147 k-points, 1,792-point k-mesh for the density of states): 37 s on 16 vCPUs (Intel Xeon)."]}}